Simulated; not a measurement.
{"material": "amorphous SiO₂/largely crystalline HfO₂ with an oxide layer of 50% Mo and 50% Yb", "family": "dipole layers between amorphous silica and largely crystalline hafnia", "design": {"dopant": "Yb", "codopant": "Mo", "share": 50}, "added_cations_1e14_per_cm2": {"Mo": 3.63, "Yb": 3.63}, "method": "Learned potentials made this structure. NEP89 quenched the two films, and PET-MAD relaxed them, and then, with every mass set to 25 u, melted the middle of the stack at 5000 K, held it at 3200 K for 4.5 ps, cooled it to 1400 K in 9 ps and then to 100 K, and relaxed it. r²SCAN in VASP at 420 eV (PAW, Γ point, dipole correction) then relaxed it for up to 12 steps, towards 0.12 eV/Å. Atoms tagged 0 stayed where the potentials put them, and those tagged 2 moved as one body. A threshold shift is the vacuum step of a blank, which is the same stack with a layer of HfO₂, less this stack's. The learned potential is poor for open 4f shells, so it melted Lu in place of Yb, and only the DFT relaxation tells the two apart. There Yb is trivalent, with its 4f electrons held in the core, so their levels are left out of the gap. Our DFT code has no PAW file of Eu, Gd or Yb with 4f in the core, so VASP calculated these cells. The undoped ones are our DFT code's.", "check_against_measurements": "This method missed its check: for six elements, differences between mean shifts were 0.32 V off, where 0.25 was allowed and predicting no change gives 0.44. That supports a large change's direction, and not its size. The other quantities are unchecked. No measured shift was compared for Mo. No measured shift was compared for Yb.", "limits": "There is no silicon channel, gate metal or fixed charge, and the layer was put at the interface by hand. The potentials have no explicit long-range electrostatics. PET-MAD's energies favour large dipoles more than r²SCAN's do, so it probably exaggerates differences between layers. The slab's free faces can set its gap. The melt's height is fixed by an assumed volume for each oxide, which the added thickness mostly repeats.", "note": "This is one small glass. Its step scatters from glass to glass by 0.6 to 1.2 V, depending on the layer, so only the mean of many is a prediction. A state's shares are of its weight inside VASP's PAW spheres, and another division would give other shares.", "zero_of_the_shifts": "The blank only adds HfO₂ to HfO₂, which should shift nothing, yet its vacuum step lies 0.26 ± 0.05 V from that of the stack with no layer, for an unknown cause. So the zero of these shifts is unsure by about that much, and those from the blank were mostly more negative than the measured ones. This layer's mean shift is negative from the blank and positive from the stack with no layer, so the calculation doesn't show which way it moves a threshold.", "threshold_shift_of_all_cells_V": {"mean": -0.118, "standard_error": 0.078, "cells": 128, "mean_from_the_stack_with_no_layer": 0.147}, "r2SCAN": {"vacuum_step_hafnia_less_silica_eV": -1.742, "slab_gap_eV": 2.954, "highest_filled_state_shares": {"Si": 0.0, "O": 0.93, "Hf": 0.06, "Yb": 0.01, "Mo": 0.0}, "lowest_empty_state_shares": {"Si": 0.01, "O": 0.24, "Hf": 0.0, "Yb": 0.05, "Mo": 0.69}, "threshold_shift_V": 0.338, "largest_force_left_eV_per_angstrom": 0.296, "dopants": {"Mo": {"effective_coordination_number": 4.01, "oxygen_bond_angstrom": 1.778, "share_of_its_oxygens_on_Si": 0.29, "share_of_its_oxygens_on_Hf": 0.18}, "Yb": {"effective_coordination_number": 5.0, "oxygen_bond_angstrom": 2.162, "share_of_its_oxygens_on_Si": 0.2, "share_of_its_oxygens_on_Hf": 0.4}}, "Si_O_Si_bridges": 44, "oxygens_on_one_Si": 8, "O_O_bonds": 0}, "structure_from_the_learned_potentials": {"cell_angstrom": [10.5, 10.5, 30.0], "elements": "Si O Si O O Si Si O Si O O O O Si O Si O O O O Si O Si O O Si Si Si O O O O Si O O Si O O O Si O O O Si O Si O O O O O O O Si Si O O O O O O O Si Si Si O Si O O Si O O O Hf O O O Hf Hf O Hf O O O O O O O O O O Hf O O O Hf O O O Hf O O O O O Hf O O O Hf O Hf O Hf Hf O Hf O O O O O Hf Hf O Hf Hf O O O Hf O Hf Hf O O Hf O O O Hf O Hf Hf O O Yb O O Yb O Mo O Mo O O O Mo O O O Mo Yb O O O O Yb O O", "tags": "00001100011011111111101000011110101011010100110101001100111000000000110012211121221212212221111111212211222122122122121112221111221221122122211111111111111111111111111111", "positions_angstrom": [[4.75, 7.036, 8.656], [2.42, 5.132, 5.91], [0.911, 1.338, 6.175], [9.968, 1.146, 5.406], [8.22, 0.808, 12.0], [7.2, 5.557, 9.289], [4.015, 5.354, 6.288], [6.361, 6.863, 8.866], [9.177, 10.267, 5.839], [10.166, 7.505, 9.8], [5.515, 0.924, 11.879], [8.077, 5.046, 8.009], [1.888, 3.538, 12.891], [4.167, 0.662, 10.99], [6.088, 4.58, 10.0], [9.797, 6.167, 10.67], [2.602, 4.265, 10.43], [9.789, 4.149, 13.122], [4.523, 0.777, 9.408], [1.957, 8.868, 9.55], [1.587, 4.833, 9.331], [4.184, 5.686, 7.897], [2.986, 8.367, 10.738], [8.884, 2.545, 8.121], [4.571, 6.675, 5.5], [6.017, 2.934, 6.263], [1.333, 4.062, 6.504], [6.934, 1.556, 11.404], [2.197, 7.62, 11.887], [6.081, 5.68, 12.419], [3.661, 9.698, 11.357], [9.097, 10.41, 7.479], [0.382, 2.955, 13.058], [2.568, 8.235, 5.519], [3.019, 1.752, 11.315], [8.727, 3.839, 7.148], [10.432, 9.909, 12.21], [7.003, 1.357, 9.786], [7.56, 3.459, 6.058], [6.136, 6.265, 13.919], [10.188, 4.301, 6.511], [6.959, 3.108, 11.908], [1.618, 2.688, 5.669], [0.97, 7.788, 8.872], [1.787, 6.366, 8.865], [9.764, 0.638, 11.47], [4.386, 8.223, 7.596], [0.047, 2.023, 11.816], [6.209, 0.022, 7.515], [9.768, 0.606, 9.859], [0.701, 8.116, 7.337], [10.209, 9.089, 5.319], [0.117, 4.882, 10.071], [2.966, 3.325, 11.677], [6.171, 10.5, 5.885], [0.667, 1.459, 7.775], [8.229, 5.883, 10.491], [4.45, 3.781, 12.091], [4.131, 7.404, 10.089], [5.818, 1.536, 5.424], [7.659, 10.104, 5.309], [1.819, 3.884, 8.025], [4.148, 8.184, 5.973], [5.887, 1.155, 8.625], [1.2, 8.951, 6.033], [4.926, 4.071, 5.871], [9.696, 1.158, 8.365], [5.078, 9.391, 5.384], [9.985, 0.767, 16.965], [5.893, 4.3, 11.59], [1.77, 10.483, 6.045], [5.759, 2.565, 7.834], [2.436, 4.722, 16.442], [4.424, 2.5, 24.267], [0.424, 9.504, 22.678], [6.952, 4.231, 20.971], [10.107, 5.081, 15.509], [5.686, 9.685, 20.579], [7.09, 7.75, 23.164], [4.121, 6.118, 19.405], [4.426, 5.999, 24.265], [3.281, 0.751, 24.688], [9.489, 9.291, 18.725], [5.723, 7.749, 24.636], [9.504, 7.675, 20.624], [0.426, 6.002, 22.678], [5.674, 9.503, 22.68], [9.547, 7.403, 14.463], [0.471, 4.25, 24.633], [8.2, 2.5, 22.875], [8.202, 6.001, 22.873], [3.143, 4.257, 19.526], [6.477, 7.773, 20.962], [9.961, 3.137, 18.599], [9.667, 0.872, 20.217], [5.678, 5.878, 20.601], [7.042, 9.604, 19.116], [4.407, 0.979, 20.466], [8.53, 4.251, 24.686], [0.213, 6.023, 20.547], [5.671, 2.502, 22.679], [3.282, 7.752, 24.688], [1.586, 0.71, 20.993], [1.585, 5.671, 18.917], [0.421, 2.5, 22.675], [9.676, 2.5, 24.263], [3.28, 4.251, 24.691], [4.077, 9.222, 19.489], [5.722, 4.25, 24.636], [9.678, 9.5, 24.266], [6.832, 0.791, 21.132], [9.675, 6.0, 24.263], [0.474, 0.752, 24.635], [6.322, 2.676, 17.282], [1.839, 4.251, 23.162], [2.952, 9.502, 22.876], [0.362, 2.563, 20.449], [5.674, 6.0, 22.679], [1.532, 9.527, 18.974], [4.418, 4.134, 21.012], [2.039, 2.514, 19.138], [8.532, 0.753, 24.69], [4.426, 9.501, 24.265], [7.089, 0.751, 23.165], [7.532, 5.459, 14.441], [0.158, 9.453, 20.446], [8.101, 7.742, 18.864], [1.684, 4.262, 21.032], [2.949, 2.502, 22.877], [2.953, 6.0, 22.876], [5.728, 2.502, 20.571], [5.722, 0.752, 24.637], [1.838, 0.75, 23.161], [2.829, 0.537, 19.308], [7.677, 8.002, 17.002], [8.201, 9.501, 22.882], [1.841, 7.751, 23.162], [1.585, 7.686, 20.926], [8.532, 7.748, 24.69], [0.473, 7.752, 24.634], [7.088, 4.251, 23.162], [7.643, 4.047, 17.23], [8.439, 0.518, 18.563], [8.243, 4.291, 19.212], [7.013, 5.976, 19.123], [0.18, 2.082, 14.457], [7.002, 9.209, 15.507], [10.007, 6.509, 12.267], [8.688, 10.354, 14.703], [0.697, 8.246, 13.127], [0.851, 9.66, 15.004], [10.223, 0.46, 15.255], [4.853, 3.163, 18.674], [9.293, 5.709, 14.101], [1.999, 6.713, 14.497], [3.267, 0.724, 17.283], [7.175, 0.882, 16.967], [3.169, 6.105, 15.602], [3.305, 7.339, 16.826], [2.818, 1.104, 14.444], [5.0, 2.459, 15.703], [3.997, 0.947, 15.649], [2.723, 7.698, 18.999], [4.821, 5.737, 14.798], [9.632, 4.277, 20.795], [9.535, 5.914, 18.655], [6.37, 7.801, 14.11], [0.346, 4.648, 17.461], [5.022, 10.054, 15.321], [7.303, 2.329, 19.162]]}, "structure_after_r2SCAN": {"cell_angstrom": [10.5, 10.5, 30.0], "elements": "Si O Si O O Si Si O Si O O O O Si O Si O O O O Si O Si O O Si Si Si O O O O Si O O Si O O O Si O O O Si O Si O O O O O O O Si Si O O O O O O O Si Si Si O Si O O Si O O O Hf O O O Hf Hf O Hf O O O O O O O O O O Hf O O O Hf O O O Hf O O O O O Hf O O O Hf O Hf O Hf Hf O Hf O O O O O Hf Hf O Hf Hf O O O Hf O Hf Hf O O Hf O O O Hf O Hf Hf O O Yb O O Yb O Mo O Mo O O O Mo O O O Mo Yb O O O O Yb O O", "tags": "00001100011011111111101000011110101011010100110101001100111000000000110012211121221212212221111111212211222122122122121112221111221221122122211111111111111111111111111111", "positions_angstrom": [[4.75, 7.036, 8.656], [2.42, 5.132, 5.91], [0.911, 1.338, 6.175], [9.968, 1.146, 5.406], [8.256, 0.767, 11.999], [7.223, 5.57, 9.293], [4.015, 5.354, 6.288], [6.361, 6.863, 8.866], [9.177, 10.267, 5.839], [10.188, 7.494, 9.824], [5.556, 0.886, 11.883], [8.077, 5.046, 8.009], [1.949, 3.582, 12.858], [4.194, 0.662, 11.005], [6.135, 4.584, 10.024], [9.835, 6.154, 10.698], [2.683, 4.285, 10.398], [9.858, 4.102, 13.188], [4.534, 0.766, 9.419], [1.967, 8.873, 9.533], [1.625, 4.836, 9.331], [4.184, 5.686, 7.897], [2.994, 8.378, 10.722], [8.884, 2.545, 8.121], [4.571, 6.675, 5.5], [6.017, 2.934, 6.263], [1.333, 4.062, 6.504], [6.972, 1.521, 11.401], [2.205, 7.594, 11.846], [6.271, 5.666, 12.45], [3.642, 9.711, 11.369], [9.097, 10.41, 7.479], [0.476, 2.942, 13.065], [2.568, 8.235, 5.519], [3.1, 1.799, 11.338], [8.727, 3.839, 7.148], [10.479, 9.866, 12.184], [7.014, 1.349, 9.78], [7.56, 3.459, 6.058], [6.344, 6.275, 13.935], [10.188, 4.301, 6.511], [7.001, 3.068, 11.918], [1.618, 2.688, 5.669], [0.97, 7.788, 8.872], [1.797, 6.37, 8.854], [9.8, 0.61, 11.472], [4.386, 8.223, 7.596], [0.098, 1.977, 11.862], [6.209, 0.022, 7.515], [9.791, 0.617, 9.862], [0.701, 8.116, 7.337], [10.209, 9.089, 5.319], [0.172, 4.878, 10.11], [3.048, 3.376, 11.667], [6.171, 10.5, 5.885], [0.667, 1.459, 7.775], [8.269, 5.889, 10.484], [4.513, 3.861, 12.116], [4.15, 7.422, 10.089], [5.818, 1.536, 5.424], [7.659, 10.104, 5.309], [1.819, 3.884, 8.025], [4.148, 8.184, 5.973], [5.887, 1.155, 8.625], [1.2, 8.951, 6.033], [4.926, 4.071, 5.871], [9.696, 1.158, 8.365], [5.078, 9.391, 5.384], [10.302, 0.705, 17.005], [5.983, 4.303, 11.617], [1.77, 10.483, 6.045], [5.759, 2.565, 7.834], [2.682, 4.731, 16.333], [4.807, 2.447, 24.23], [0.806, 9.451, 22.641], [7.332, 4.173, 20.955], [10.329, 5.082, 15.53], [6.05, 9.641, 20.559], [7.473, 7.697, 23.127], [4.495, 6.074, 19.406], [4.809, 5.946, 24.228], [3.664, 0.698, 24.651], [9.842, 9.231, 18.761], [6.106, 7.696, 24.599], [9.89, 7.618, 20.636], [0.809, 5.949, 22.641], [6.057, 9.45, 22.643], [9.656, 7.4, 14.505], [0.854, 4.197, 24.596], [8.583, 2.447, 22.838], [8.585, 5.948, 22.836], [3.519, 4.21, 19.526], [6.864, 7.715, 20.918], [10.37, 3.108, 18.612], [10.074, 0.828, 20.203], [6.057, 5.816, 20.577], [7.403, 9.55, 19.121], [4.812, 0.927, 20.406], [8.913, 4.198, 24.649], [0.593, 5.971, 20.531], [6.054, 2.448, 22.642], [3.665, 7.698, 24.65], [1.979, 0.648, 20.98], [1.961, 5.608, 18.898], [0.804, 2.446, 22.638], [10.058, 2.446, 24.226], [3.662, 4.198, 24.654], [4.442, 9.165, 19.476], [6.104, 4.196, 24.598], [10.061, 9.446, 24.229], [7.214, 0.737, 21.105], [10.058, 5.946, 24.226], [0.857, 0.698, 24.598], [6.724, 2.609, 17.286], [2.222, 4.198, 23.125], [3.335, 9.448, 22.839], [0.758, 2.522, 20.425], [6.057, 5.947, 22.642], [1.902, 9.474, 18.974], [4.808, 4.077, 20.988], [2.449, 2.459, 19.167], [8.915, 0.699, 24.653], [4.809, 9.448, 24.228], [7.472, 0.698, 23.128], [7.673, 5.425, 14.535], [0.538, 9.399, 20.439], [8.45, 7.694, 18.909], [2.073, 4.222, 21.016], [3.332, 2.448, 22.84], [3.336, 5.946, 22.839], [6.114, 2.45, 20.548], [6.105, 0.699, 24.6], [2.221, 0.697, 23.124], [3.203, 0.466, 19.309], [8.007, 7.943, 17.055], [8.584, 9.448, 22.845], [2.223, 7.697, 23.125], [1.966, 7.623, 20.906], [8.914, 7.695, 24.653], [0.856, 7.699, 24.597], [7.471, 4.197, 23.125], [8.056, 3.965, 17.239], [8.801, 0.451, 18.602], [8.629, 4.238, 19.218], [7.399, 5.903, 19.122], [0.413, 2.077, 14.487], [7.327, 9.164, 15.568], [10.06, 6.471, 12.301], [8.946, 10.357, 14.73], [0.754, 8.236, 13.136], [1.105, 9.646, 14.944], [10.49, 0.447, 15.274], [5.261, 3.133, 18.659], [9.431, 5.685, 14.156], [2.127, 6.753, 14.451], [3.583, 0.729, 17.296], [7.53, 0.795, 17.004], [3.338, 6.168, 15.532], [3.451, 7.384, 16.783], [3.156, 1.089, 14.443], [5.398, 2.379, 15.719], [4.327, 0.912, 15.663], [3.077, 7.635, 18.971], [4.993, 5.799, 14.777], [10.02, 4.227, 20.791], [9.902, 5.873, 18.675], [6.633, 7.803, 14.133], [0.683, 4.628, 17.435], [5.326, 9.987, 15.389], [7.697, 2.281, 19.161]]}, "run_times": ["melt and quench of 2 cells with the learned potential PET-MAD, 64 runs (170 atoms): 2,215 to 4,688 s each on 4 vCPUs (AMD EPYC, Intel Xeon).", "r²SCAN relaxation in VASP, 128 runs (170 atoms): 1,305 to 7,396 s each on 16 vCPUs (AMD EPYC, Intel Xeon).", "HSE06 single point in VASP, 4 runs (170 atoms): 1,923 to 3,424 s each on 16 vCPUs (AMD EPYC, Intel Xeon)."]}